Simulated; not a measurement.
{"formula": "CePdAsO", "space_group": "P4/nmm", "property": "relaxed structure and formation energy", "method": {"name": "r²SCAN", "program": "dft", "known_error": "On compounds other than oxides and halides in our tests, it missed measured formation enthalpies by 0.06 eV per atom and volumes by 1.6% on average. Its competing phases and elements may have used any of our builds. Put on one zero, their energies agreed within 0.13 meV per atom in nine of ten, but about one magnetic run in fifty ended in another state."}, "notes": ["A learned potential took the relaxation's first steps, and DFT finished it. No distortion of lower symmetry was looked for, except any that an order of spins or orbitals brings, so the crystal may be unstable against one.", "The hull is built from a list of measured and predicted phases of these elements, in the same method. Most of those were relaxed by a learned potential and then loosely by DFT, which in a few left the potential's cell as it was.", "In our tests the cohesive energies of 22 transition metals missed by 0.4 eV per atom on average, and a compound carries its elements' errors in proportion.", "The states at the Fermi level are averaged over about 0.1 eV.", "Our list of phases has no other structure of this formula, so none was compared.", "r²SCAN leaves the 4f electron of trivalent Ce at the Fermi level, which can make an insulator a metal. A partly filled 4f shell has several states in r²SCAN, and a calculation can end in one that is up to 0.1 eV per atom above the lowest.", "r²SCAN can give a metal moments that are too large, or that the real one lacks, and can choose the wrong order.", "The moment on Ce is the spin alone, without the orbital moment, which opposes the spin and is usually larger."], "caution": "Some of these results are doubtful; see the notes after them.", "values": {"formation_energy_eV_per_atom": -2.035, "energy_above_hull_meV_per_atom": 0, "cohesive_energy_eV_per_atom": 5.48, "band_gap_eV": 0.0, "states_at_fermi_level_per_eV_per_atom": 0.78, "unenhanced_sommerfeld_coefficient_mJ_per_K2_per_mol_of_atoms": 1.84, "density_g_per_cm3": 7.9, "volume_Å3_per_atom": 17.73, "magnetic_order": "antiferromagnetic", "kind_of_order_is_decided_in_this_method": true, "net_moment_μB_per_formula_unit": 0.0, "dimensions_of_bonding": 3, "is_polar": false, "nearest_neighbours_Å": {"Ce–O": 2.37, "Pd–As": 2.49}, "neighbours": {"Ce": "4 O at 2.37 Å and 4 As at 3.33 Å [1 more As at 3.92 Å]", "Pd": "4 As at 2.49 Å and 4 Pd at 2.92 Å [PdAs₄ tetrahedron]", "As": "4 Pd at 2.49 Å and 4 Ce at 3.33 Å", "O": "4 Ce at 2.37 Å"}, "shortest_distances_of_other_pairs_Å": {"Ce–Pd": 3.64, "Ce–Ce": 3.73}, "lowest_mixture_of_other_formulas": [{"formula": "CePd3As2", "space_group": "C2/m", "share_of_atoms": 0.433, "formation_energy_eV_per_atom": -0.888, "structure_is_from": "the Materials Project"}, {"formula": "Ce7O12", "space_group": "R-3", "share_of_atoms": 0.274, "formation_energy_eV_per_atom": -3.749, "structure_is_from": "the Materials Project"}, {"formula": "Ce2AsO2", "space_group": "I4/mmm", "share_of_atoms": 0.192, "formation_energy_eV_per_atom": -2.973, "structure_is_by_analogy": true}, {"formula": "PdAs2", "space_group": "Pa-3", "share_of_atoms": 0.101, "formation_energy_eV_per_atom": -0.345, "structure_is_from": "the Materials Project"}], "energy_above_that_mixture_meV_per_atom": -17}, "structure": {"origin_choice": 2, "cell": {"a": 4.128, "c": 8.323}, "sites": [["Ce", "2c", 0.25, 0.25, 0.3602], ["Pd", "2a", 0.75, 0.25, 0], ["As", "2c", 0.25, 0.25, 0.8318], ["O", "2b", 0.75, 0.25, 0.5]], "relaxed_in": "r²SCAN", "before_relaxation": {"source": "a calculated one, made by putting other elements into a structure from the Materials Project or the Crystallography Open Database and relaxing it with the learned potential PET-OMat", "space_group": "P4/nmm", "origin_choice": 2, "cell": {"a": 4.069, "c": 8.398}, "sites": [["Ce", "2c", 0.25, 0.25, 0.357], ["Pd", "2a", 0.75, 0.25, 0], ["As", "2c", 0.25, 0.25, 0.8217], ["O", "2b", 0.75, 0.25, 0.5]]}}, "notes_on_the_results": {"notes": ["Through its 4 As and 4 O, Ce shares faces with 4 Ce, edges with 4 Ce and 4 Pd, and corners with 4 Ce and 8 Pd. Through its 4 As, Pd shares edges with 4 Ce and 4 Pd, and corners with 8 Ce and 4 Pd (Pd–As–Pd 112°).", "The formation energy is relative to fcc Ce, fcc Pd (ferromagnetic in r²SCAN, unlike the real metal; the moments lower that metal by about 10 meV per Pd atom), black As (not its usual form) and O₂ molecules.", "The relaxed crystal is itself among the listed phases, one built by analogy with a form of LaPdAsO.", "In its magnetic order, a distortion strains the crystal by up to 0.3%, which is averaged out in the structure that is given."]}, "run_times": {"relaxation_and_ground_state": ["r²SCAN single point, 4 runs: from 13 s (8 atoms, 64 k-points, spin-polarised) to 89 s (16 atoms, 144 k-points, spin-polarised, light settings) on 4 vCPUs (Intel Xeon), summing to 3.6 min.", "r²SCAN single point, 3 runs (16 atoms, spin-polarised): from 19 s (108 k-points, light settings) to 64 s (288 k-points) on 16 vCPUs (Intel Xeon), summing to 1.8 min.", "r²SCAN relaxation (8 atoms, 294 k-points, spin-polarised, 8 steps): 86 s on 16 vCPUs (Intel Xeon).", "r²SCAN single point, 4 runs (spin-polarised, light settings): from 89 s to 2.1 min (both of those: 8 atoms, 216 k-points) on 4 vCPUs (Intel Xeon), summing to 6.9 min.", "r²SCAN single point (16 atoms, 108 k-points, spin-polarised, light settings): 37 s on 16 vCPUs (Intel Xeon).", "r²SCAN relaxation, 2 runs (spin-polarised, 6 steps): 23 s (8 atoms, 576 k-points) and 41 s (16 atoms, 160 k-points) on 16 vCPUs (Intel Xeon).", "r²SCAN single point with band energies (16 atoms, 288 k-points, bands at 226 k-points, spin-polarised): 92 s on 16 vCPUs (Intel Xeon).", "Together these used 2.4 vCPU-hours."]}}